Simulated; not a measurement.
{"formula": "ScPt2Si", "space_group": "Cmcm", "property": "electric field gradients and quadrupole couplings", "method": {"name": "r²SCAN", "program": "dft", "known_error": "In our tests on 74 crystals, 83 quadrupole couplings of various elements lay typically 10% from the measured ones, and within 25% four times in five, though small ones can be far off."}, "notes": ["The gradients are for atoms at rest. Vzz is the tensor's principal value of largest size. A coupling is the size of eQVzz/h, for the isotope's tabulated quadrupole moment Q (Stone, IAEA, INDC(NDS)-0833, 2021).", "Spin–orbit coupling is left out, which can move the gradients at and beside Pt. In our tests it moved some heavy elements' by next to nothing, and Bi's in Bi₂Se₃ by over half."], "caution": "Some of these results are doubtful; see the notes after them.", "values": {"sites": {"Sc": {"Vzz_1e21_V_per_m2": 1.27, "asymmetry": 0.72, "Vzz_axis": "along b (towards a neighbouring Si)", "isotope": "45Sc", "quadrupole_coupling_size_MHz": 6.77, "highest_NQR_line_MHz": 1.37}, "Pt": {"Vzz_1e21_V_per_m2": null}, "Si": {"Vzz_1e21_V_per_m2": -1.46, "asymmetry": 0.3}}}, "structure": {"cell": {"a": 3.705, "b": 9.835, "c": 6.971}, "sites": [["Sc", "4c", 0, 0.049, 0.25], ["Pt", "8f", 0, 0.361, 0.0481], ["Si", "4c", 0, 0.7676, 0.25]], "relaxed_in": "r²SCAN", "starting_structure": "a calculated one from the Materials Project"}, "ground_state": {"method": "r²SCAN", "program": "dft", "energy_above_hull_meV_per_atom": 0, "magnetic_order": "none"}, "notes_on_the_results": {"notes": ["In 10²¹ V/m², Vzz comes out as +15.9 (asymmetry 0.64) at Pt. That isn't given as a value, since it's what is left of large parts that cancel, on which our codes have disagreed.", "At Si, a coarser mesh of k-points may change the gradient by up to a quarter, or by 0.04 × 10²¹ V/m² where it is small."]}, "run_times": {"this_property": ["r²SCAN single point with electric field gradients, 2 runs (8 atoms): 11 s (1,470 k-points) and 14 s (3,240 k-points) on 16 vCPUs."]}}